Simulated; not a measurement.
{"formula": "Y2Mo3O12", "space_group": "P-42_1m", "property": "point defect", "of": {"defect": "Co on Mo's site", "site": ["Mo", "4e", 0.2069, 0.7069, 0.6444]}, "method": {"name": "HSE06 supercell at one k-point, with the atoms held where r²SCAN left them after a search in PBEsol, and corrected for its size", "program": "VASP 6.6.1, with our DFT code for the band gap and the permittivities, and pydefect 0.10.1 for the correction", "known_error": "Twelve levels of V to Ni in five semiconductors, none an oxide or halide, lay 0.2 eV too near the valence band on average and up to 0.75."}, "notes": ["VASP then ran HSE06 on five of the defect's structures and on the perfect cell, with the atoms held. Those are the states that were stable in r²SCAN or might become so, with any other spin that lay lowest in PBEsol but that neither of the two could hold, and the hybrid hasn't tested any other charge. The valence-band top is the perfect cell's highest level, moved by r²SCAN's step from its k-point to the true top, and the gap of 5.0 eV is HSE06's by our DFT code.", "Where Co has a partly filled d or f shell, its levels are less sure, since its structures and spins come from semilocal functionals, and a hybrid too can misplace such a shell.", "Only the nearest neighbours are listed, so longer bonds may be left out.", "The remaining notes are on the crystal's structure and ground state.", "A real form can lie above another if it is made at high pressure or temperature. DFT can also misrank two forms, as r²SCAN puts rutile above anatase, and hcp Co above bcc.", "In a wide-gap oxide of Ti, V, Nb, Ta, Mo or W, the gap in r²SCAN is typically 0 to 15% below the measured edge of absorption, by our tests."], "caution": "Some of these results are doubtful; see the notes after them.", "values": {"host_band_gap_eV": 5.02, "stable_charges": [1, 0, -1, -2, -3], "transition_levels": [{"charges": "+1/0", "above_valence_band_eV": 1.02, "below_conduction_band_eV": 4.0}, {"charges": "0/-1", "above_valence_band_eV": 1.73, "below_conduction_band_eV": 3.29}, {"charges": "-1/-2", "above_valence_band_eV": 2.62, "below_conduction_band_eV": 2.4}, {"charges": "-2/-3", "above_valence_band_eV": 4.32, "below_conduction_band_eV": 0.7}]}, "structure": {"cell": {"a": 7.366, "c": 10.569}, "sites": [["Y", "4e", 0.1865, 0.6865, 0.2615], ["Mo", "2a", 0, 0, 0], ["Mo", "4e", 0.2069, 0.7069, 0.6444], ["O", "4e", 0.1946, 0.6946, 0.4789], ["O", "4e", 0.3734, 0.8734, 0.6904], ["O", "8f", 0.0045, 0.225, 0.704], ["O", "8f", 0.0407, 0.8095, 0.0967]], "relaxed_in": "r²SCAN", "starting_structure": "a calculated one from the Materials Project"}, "ground_state": {"method": "r²SCAN", "program": "our DFT code", "energy_above_hull_meV_per_atom": 8, "magnetic_order": "none"}, "notes_on_the_results": {"notes": ["Charges from +1 to −4 were calculated, in a supercell of 68 atoms whose images lie 10.4 Å apart. There, at one mean-value k-point, away from Γ, VASP relaxed 28 defect structures with PBEsol, and then, with r²SCAN, the best at each charge that the defect held. A relaxation stops, often at its first step in the second functional, once it is predicted to gain under 4 meV more in the first or 8 meV in the second, and that gain is counted. One that runs out of steps may have up to 50 meV left. The size correction (after Kumagai and Oba) uses a static permittivity of 8.0 to 8.3 by axis. Of two sites it is on the one that is lowest at a charge of −3, by 0.78 eV in PBEsol. Its other charges were started only there, and on another site its levels may differ.", "As the Fermi level rises through the gap, the defect's charge goes from +1 to 0, then −1, then −2, then −3. (+1/0) lies 1.02 eV above the valence-band top and 4.00 eV below the conduction-band bottom. (0/−1) lies 1.73 eV above the valence-band top and 3.29 eV below the conduction-band bottom. (−1/−2) lies 2.62 eV above the valence-band top and 2.40 eV below the conduction-band bottom. (−2/−3) lies 4.32 eV above the valence-band top and 0.70 eV below the conduction-band bottom.", "Counting from the valence-band top, the study from r²SCAN's energies, in the same gap, has (+1/0) at 1.43 eV; (0/−1) at 2.16 eV; (−1/−2) at 3.14 eV; (−2/−3) at 4.82 eV.", "At a charge of −3, with four unpaired electrons and 79% of the atoms' spin on one Co, it has 4 O at 1.81 to 1.96 Å, where Mo had 4 O at 1.75 to 1.80 Å. At a charge of −2, with five unpaired electrons and 66% of the atoms' spin on one Co, it has 4 O at 1.77 to 1.89 Å, where Mo had 4 O at 1.75 to 1.80 Å. At a charge of −1, with four unpaired electrons and 65% of the atoms' spin on one Co, it has 4 O at 1.71 to 1.84 Å, where Mo had 4 O at 1.75 to 1.80 Å. At a charge of 0, with three unpaired electrons and 54% of the atoms' spin on one Co, it has 4 O at 1.66 to 1.75 Å, where Mo had 4 O at 1.75 to 1.80 Å. At a charge of +1, with two unpaired electrons and 96% of the atoms' spin on four O and one Co, it has 4 O at 1.62 to 1.67 Å, where Mo had 4 O at 1.75 to 1.80 Å.", "At a charge of −3, HSE06 leaves a force of 1.0 eV/Å, net of any in the perfect cell, on an atom, so that state might gain up to some tenths of an eV by relaxing.", "In r²SCAN another spin lay about as low at a charge of 0. The hybrid may not have been run with that spin, so such a charge may be more stable than it seems here.", "In the study in r²SCAN, the last electron at a charge of −3 is bound hardly more deeply, if at all, than one that traps itself in the perfect crystal, which gains 0.67 eV with its self-interaction avoided. So it may belong or pass to the host, and that charge may not be stable. In such a compound of Mo, HSE06's gap may be too wide as well as too narrow, and the levels' depths err with it.", "The remaining notes are on the crystal's structure and ground state.", "The crystal lies 8 meV per atom above another structure of this formula, one built by analogy with a form of Sm₂Mo₃O₁₂, in space group C2/c."]}, "run_times": {"this_property": ["Our DFT code, r²SCAN single point (34 atoms, 3×3×3 k-mesh): 24 s on 4 vCPUs (Intel Xeon).", "Our DFT code, HSE06 single point with band energies (34 atoms, 8 k-points, bands at 1 k-point): 2.3 min on 16 vCPUs (Intel Xeon).", "Our DFT code, r²SCAN single point with band energies (34 atoms, 32 k-points, bands at 4 k-points): 42 s on 4 vCPUs (Intel Xeon).", "Our DFT code, r²SCAN DFPT Γ-point phonons, permittivity and Born charges with their ground state (34 atoms, 3×3×3 k-mesh, further k-points of its own for the field's response): 1.7 min on 16 vCPUs (AMD EPYC).", "pydefect, finite-size charge corrections, 32 runs: 2 to 4 s each on 4 vCPUs, summing to 79 s.", "Its runs, timed or not, include those on the perfect crystal, and the semilocal search for the defect's structures."]}}